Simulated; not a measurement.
{"formula": "La2Ir3AgGa4", "space_group": "P-4m2", "property": "Mössbauer parameters", "of": {"nucleus": "193Ir"}, "method": {"name": "r²SCAN", "program": "dft", "known_error": "These runs use's own PAW data, which differ from the ground state's."}, "notes": ["Spin–orbit coupling is left out, which can move the gradients at and beside Ir. In our tests it moved some heavy elements' by next to nothing, and Bi's in Bi₂Se₃ by over half."], "values": {"sites": {"Ir1": {"isomer_shift_mm_per_s": 0.3, "quadrupole_splitting_mm_per_s": 0.43, "Vzz_1e21_V_per_m2": 2.78, "asymmetry": 0, "Vzz_axis": "along c"}, "Ir2": {"isomer_shift_mm_per_s": 1.0, "quadrupole_splitting_mm_per_s": -1.61, "Vzz_1e21_V_per_m2": -10.4, "asymmetry": 0.05, "Vzz_axis": "along c (towards a neighbouring Ga)"}}, "mean_isomer_shift_mm_per_s": 0.76}, "structure": {"cell": {"a": 4.322, "c": 10.384}, "sites": [["La", "2g", 0, 0.5, 0.2554], ["Ir", "1a", 0, 0, 0], ["Ir", "2g", 0, 0.5, 0.6292], ["Ag", "1b", 0.5, 0.5, 0], ["Ga", "1c", 0.5, 0.5, 0.5], ["Ga", "1d", 0, 0, 0.5], ["Ga", "2g", 0, 0.5, 0.8694]], "relaxed_in": "r²SCAN", "starting_structure": "a calculated one from the Alexandria database"}, "ground_state": {"method": "r²SCAN", "program": "dft", "energy_above_hull_meV_per_atom": 66, "magnetic_order": "none"}, "notes_on_the_results": {"notes": ["The parameters are for atoms at rest. Velocities are for the γ ray of 73 keV. The splitting has the sign of eQVzz, for the ground level's tabulated quadrupole moment Q of +751 mb (Stone, IAEA, INDC(NDS)-0833, 2021). A site's number counts its element's sites in the structure's order.", "By Löwdin's projections in the DFT code, Ir1's d orbitals hold 8.15 electrons, and dxy + dx²−y² − (dxz + dyz)/2 − dz² is −0.11, with z along the axis of Vzz; Ir2's d orbitals hold 8.16 electrons, and dxy + dx²−y² − (dxz + dyz)/2 − dz² is 0.00, with z along the axis of Vzz. These counts move charge from anions to cations, so they compare only between sites with like neighbours, and to about 0.03 electron. A positive imbalance makes Vzz more positive, but uneven p orbitals, which aren't counted, often outweigh it.", "The isomer shift is against Ir metal, from the density at the nucleus by a straight line that is fitted to the measured shifts of 7 sites. So few sites make the known error itself unsure, and five of them are complex ions, which we calculated in salts of our own choice."]}, "run_times": {"this_property": ["r²SCAN single point with electric field gradients (10 atoms, 2,000 k-points): 3.1 min on 4 vCPUs (Intel Xeon).", "r²SCAN single point with electric field gradients on a coarser k-mesh as a check (10 atoms, 968 k-points): 41 s on 4 vCPUs (Intel Xeon).", "r²SCAN single point (10 atoms, 432 k-points): 41 s on 4 vCPUs (AMD EPYC).", "Together these used 18 vCPU-minutes."]}}